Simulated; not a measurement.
{"formula": "Sr3ScP3", "space_group": "P2_1/c", "property": "point defect", "of": {"defect": "Sr on Sc's site"}, "method": {"name": "DD-RSH-CAM supercell at one k-point, with the atoms held where r²SCAN+rVV10 left them after a search in PBEsol, and corrected for its size", "program": "VASP 6.6.1, with our DFT code for the band gap and the permittivities, and pydefect 0.10.1 for the correction"}, "notes": ["Charges from +3 to −1 were calculated, in a supercell of 56 atoms whose images lie 11.6 Å apart. There, at one mean-value k-point, away from Γ, VASP relaxed 18 defect structures with PBEsol, and then, with r²SCAN+rVV10, the best at each charge that the defect held. A relaxation stops, often at its first step in the second functional, once it is predicted to gain under 4 meV more in the first or 8 meV in the second, and that gain is counted. One that runs out of steps may have up to 50 meV left. The size correction (after Kumagai and Oba) uses a static permittivity of 13.9 to 14.9 by axis.", "The remaining notes are on the crystal's structure and ground state.", "The gap in r²SCAN+rVV10 is typically 20 to 30% too narrow, by our tests."], "caution": "The crystal's structure or ground state is in some doubt; see the notes after the results.", "values": {"host_band_gap_eV": 2.68, "stable_charges": [3, -1], "transition_levels": [{"charges": "+3/-1", "above_valence_band_eV": 0.82, "below_conduction_band_eV": 1.86}]}, "structure": {"cell": {"a": 8.717, "b": 7.664, "c": 12.157, "beta": 96.72}, "sites": [["Sr", "4e", 0.0901, 0.1666, 0.1269], ["Sr", "4e", 0.3125, 0.7356, 0.79], ["Sr", "4e", 0.4008, 0.2336, 0.9201], ["Sc", "4e", 0.1716, 0.5882, 0.0486], ["P", "4e", 0.0842, 0.0584, 0.3644], ["P", "4e", 0.2584, 0.6068, 0.5131], ["P", "4e", 0.3805, 0.0766, 0.6636]], "relaxed_in": "r²SCAN+rVV10", "starting_structure": "a calculated one from the Alexandria database"}, "ground_state": {"method": "r²SCAN+rVV10", "program": "our DFT code", "energy_above_hull_meV_per_atom": 33, "magnetic_order": "none"}, "notes_on_the_results": {"notes": ["VASP then ran DD-RSH-CAM on six of the defect's structures and on the perfect cell, with the atoms held. Those are the states that were stable in r²SCAN or might become so, and the hybrid hasn't tested any other charge. The valence-band top is the perfect cell's highest level, moved by r²SCAN's step from its k-point to the true top, and the gap of 2.7 eV is DD-RSH-CAM's by our DFT code. DD-RSH-CAM's share of exact exchange falls from 100% at short range to 15% at long range, which is the inverse of the crystal's electronic permittivity, and is half way between at 0.4 Å.", "As the Fermi level rises through the gap, the defect's charge goes from +3 to −1. (+3/−1) lies 0.82 eV above the valence-band top and 1.86 eV below the conduction-band bottom. It takes more than one electron at once (negative U), and there the charge +2 lies 0.39 eV higher, +1 lies 0.81 eV higher and 0 lies 0.25 eV higher.", "Counting from the valence-band top, the study from r²SCAN+rVV10's energies, in HSE06's gap of 2.3 eV, has (+3/−1) at 0.58 eV. That puts (+3/−1) 1.77 eV below HSE06's conduction-band bottom.", "At a charge of −1, it has 4 P at 2.77 to 2.85 Å and 1 Sr at 3.30 Å, where Sc had 4 P at 2.50 to 2.59 Å and 1 Sr at 3.33 Å. At a charge of +3, it has 5 P at 2.78 to 3.22 Å and 1 Sr at 3.17 Å, where Sc had 4 P at 2.50 to 2.59 Å (of which 1 P is now 4.12 Å away), and lies 2.8 Å off the site, and one P atom has moved 2.2 Å towards the defect's site, and two P have formed a bond of 2.24 Å.", "At a charge of +3 it has moved so far that it is really an interstitial beside a vacancy. This Sr has no valence electron left to give once the defect's charge is −1, so at +3 the further holes are on the host's atoms. Only the nearest neighbours are listed, so longer bonds may be left out.", "The remaining notes are on the crystal's structure and ground state.", "The crystal lies 33 meV per atom above another structure of this formula, one built by analogy with a form of Sr₃InP₃, in space group Pnma."], "on_the_method": {"known_error": "This sort of defect wasn't checked systematically, but donors' levels deeper than 0.1 eV were 0.4 eV from measured ones on average, and anion vacancies' 0.2 eV."}}, "run_times": {"this_property": ["Our DFT code, r²SCAN DFPT permittivity and Born charges with their ground state (28 atoms, 18 k-points, further k-points of its own for the field's response): 67 s on 16 vCPUs (Intel Xeon).", "Our DFT code, RPA@r²SCAN dielectric matrix at one q-point with its ground state (28 atoms, 1 k-point, 3,365 empty bands, 100 eV screening cutoff): 3.1 min on 16 vCPUs (Intel Xeon).", "Our DFT code, DD-RSH-CAM single point (28 atoms, 12 k-points): 2.4 min on 32 vCPUs (Intel Xeon).", "Our DFT code, DD-RSH-CAM's screened stand-in single point with band energies (28 atoms, 12 k-points, bands at 3 k-points): 5.0 min on 32 vCPUs (Intel Xeon).", "Our DFT code, r²SCAN single point (28 atoms, 18 k-points): 25 s on 4 vCPUs (Intel Xeon).", "Our DFT code, r²SCAN single point (28 atoms, 48 k-points): 15 s on 16 vCPUs (AMD EPYC).", "Our DFT code, r²SCAN single point with band energies, 4 runs (28 atoms): from 14 s (18 k-points, bands at 24 k-points) to 28 s (18 k-points, bands at 58 k-points) on 16 vCPUs, summing to 77 s.", "Our DFT code, HSE06 single point with band energies (28 atoms, 12 k-points, bands at 3 k-points): 4.4 min on 32 vCPUs (Intel Xeon).", "Our DFT code, r²SCAN DFPT Γ-point phonons, permittivity and Born charges with their ground state (28 atoms, 18 k-points, further k-points of its own for the field's response): 5.0 min on 16 vCPUs (Intel Xeon).", "pydefect, finite-size charge corrections, 30 runs: 1 to 3 s each on 4 vCPUs, summing to 73 s.", "Its runs, timed or not, include those on the perfect crystal, and the semilocal search for the defect's structures."]}}